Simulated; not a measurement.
{"material": "amorphous C₆₀B₄₀ at 2.356 g/cm³", "nominal_atomic_percent": {"B": 40.0, "C": 60.0}, "how_its_cells_were_made": "Learned potentials (NEPs) cooled 6 melts of about 100 atoms (starting temperature 3600 to 3900 K) at 8 to 34 K/ps, at the stated density. Of several coolings of each, the amorphous one of lowest energy was annealed by the learned potential PET-MAD. The amorphous ones were 6 from NEP89. VASP, in r²SCAN+rVV10 without spin, then relaxed each glass's atoms at 0 K. Springs hindered gas molecules from forming while it was hot. The density is an input. So fast a quench leaves far more dangling bonds than a real film has, and the composition may really crystallise or unmix.", "cell": "Number 3 of 6. One cell's values scatter about the glass's.", "atoms_in_the_cell": {"B": 40, "C": 60}, "structure": {"method": "A learned potential's quench, last relaxed in r²SCAN+rVV10 by our DFT code.", "cubic_cell_side_angstrom": 9.332, "positions_angstrom": {"B": [[3.17, 4.04, 8.57], [9.32, 5.96, 3.92], [8.37, 3.18, 6.46], [7.51, 3.15, 7.99], [1.48, 0.58, 6.2], [8.3, 0.59, 6.27], [2.01, 6.15, 8.79], [4.64, 5.91, 8.82], [1.06, 7.25, 1.78], [6.83, 1.93, 2.93], [6.35, 1.34, 8.14], [6.12, 3.26, 5.48], [0.21, 2.02, 4.65], [5.38, 2.54, 2.14], [7.75, 4.3, 2.35], [0.84, 6.25, 6.57], [3.33, 5.18, 6.49], [5.91, 3.87, 0.12], [4.43, 8.87, 2.92], [4.31, 7.97, 9.08], [6.14, 6.48, 1.81], [5.6, 8.05, 4.83], [9.02, 0.05, 1.58], [0.21, 2.76, 2.76], [4.2, 4.58, 4.54], [3.61, 1.34, 7.71], [8.67, 0.29, 8.48], [3.81, 4.66, 1.77], [7.75, 7.35, 2.35], [3.07, 1.08, 4.63], [1.37, 3.95, 0.85], [1.31, 1.66, 3.51], [1.73, 7.05, 5.13], [2.43, 0.05, 1.08], [8.74, 5.1, 8.19], [1.93, 0.11, 2.91], [7.78, 2.16, 0.86], [4.54, 7.24, 2.35], [7.01, 6.82, 4.94], [6.21, 6.87, 3.4]], "C": [[8.08, 2.79, 2.26], [3.44, 2.91, 7.57], [0.22, 8.93, 6.32], [8.57, 6.86, 4.94], [6.79, 2.15, 4.68], [1.87, 5.52, 5.77], [1.89, 8.74, 8.18], [4.14, 1.78, 1.66], [3.82, 0.43, 1.88], [1.58, 1.57, 5.01], [3.06, 9.0, 3.91], [2.29, 6.8, 0.86], [4.24, 7.16, 4.9], [5.76, 9.3, 3.87], [0.51, 6.21, 8.12], [4.98, 0.69, 8.0], [0.81, 1.89, 0.19], [2.93, 3.8, 0.77], [7.34, 5.79, 8.24], [3.61, 6.3, 1.54], [9.02, 5.09, 2.5], [3.31, 4.51, 3.29], [5.33, 4.05, 1.66], [0.91, 4.21, 2.34], [1.95, 4.62, 3.35], [6.19, 7.57, 6.22], [5.58, 1.23, 4.6], [2.72, 8.16, 9.31], [6.68, 2.56, 9.12], [8.98, 7.42, 8.25], [6.39, 4.95, 2.01], [7.62, 7.24, 8.19], [4.57, 3.24, 5.31], [9.03, 3.57, 7.97], [7.4, 0.36, 7.54], [4.88, 6.89, 0.74], [3.09, 2.39, 0.94], [4.54, 5.87, 5.46], [5.27, 8.67, 8.11], [0.39, 8.64, 7.88], [4.36, 1.84, 4.87], [3.78, 3.66, 6.47], [5.9, 6.11, 6.13], [6.68, 8.26, 7.55], [3.28, 5.57, 8.08], [0.63, 3.22, 9.01], [5.94, 5.13, 8.49], [8.2, 1.93, 5.4], [3.01, 7.73, 4.65], [2.06, 1.48, 0.59], [9.11, 6.53, 2.31], [6.86, 0.35, 2.93], [1.36, 5.38, 4.41], [7.01, 3.89, 6.54], [2.4, 0.43, 7.37], [8.89, 1.12, 0.41], [0.28, 7.61, 5.56], [7.77, 8.85, 2.3], [6.48, 5.15, 7.11], [1.05, 8.77, 1.91]]}}, "density": {"method": "It's an input.", "g_per_cm3": 2.36}, "pressure": {"method": "The static pressure at that density, in r²SCAN+rVV10 by our DFT code.", "known_error": "It was within 1.5 GPa of VASP's in 19 films. It depends on the quench, and isn't a prediction of a deposited film's stress.", "gpa": 2.2}, "thermal_conductivity": {"method": "Calculated by the harmonic theory of Allen and Feldman, in r²SCAN+rVV10 without spin, by our plane-wave PAW DFT code. That relaxed the cell's atoms again at its volume, to 0.003 eV/Å, and found its force constants by perturbation theory, at 500 eV and the k-point (¼, ¼, ¼). They were interpolated to 4×4×4 wavevectors. The long-ranged forces of the Born charges are left out in this cell, where the filled and empty levels at that k-point, which may be a defect's, lie within 0.5 eV, and the levels there are smeared by 0.05 eV. A mode's diffusivity sums its couplings to the others by the heat flux, and we gave that sum's delta function a Gaussian's standard deviation of 2.4 meV, which is four spacings of the lower half of the modes. The modes have Bose–Einstein statistics, and the structure is frozen at every temperature. Anharmonicity, the long free paths of sound waves, any electrons' heat and a film's interfaces are left out.", "known_error": "It failed its check, and can read far too low. For 17 films of silicon nitride, silicon and carbon at room temperature, it gave a median 0.7 of the measured value, and 0.4 to 1.0 for eight in ten. It told them apart no better than one constant does. Hydrogenated silicon came out at a third of the measured value, and a bulk diamond-like carbon at under a tenth. Three carbon films read 0.8 to 1.5 at room temperature, and 0.4 to 0.9 at 100 K.", "cautions": ["Some of these results are doubtful; see the notes after them."], "at_300_k_w_per_m_k": 1.77, "along_x_y_and_z_at_300_k_w_per_m_k": [2.22, 1.82, 1.28], "by_temperature_w_per_m_k": {"100 K": 0.48, "150 K": 0.863, "200 K": 1.22, "250 K": 1.53, "300 K": 1.77, "400 K": 2.13, "500 K": 2.35, "600 K": 2.49}, "notes_on_the_results": {"cautions": ["In this cell, halving or doubling the Gaussian changes the value at 100 K by 27%."]}}, "run_times": ["r²SCAN+rVV10 relaxation, perturbation theory and Allen–Feldman sums in our DFT code (100 atoms): 274 s on 16 vCPUs (AMD EPYC)."]}